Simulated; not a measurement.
{"formula": "CrZrNbO6", "space_group": "P4_2nm", "property": "refractive index and optical absorption", "method": {"name": "r²SCAN+U by independent particles, moved to HSE06's gap, without excitons, local fields, phonons or spin–orbit coupling", "program": "dft", "known_error": "We have no test on magnets, and in our tests on 54 other crystals with direct gaps over 1.2 eV, it missed the refractive index measured below the gap by 3% on average."}, "notes": ["In a magnet one shift for all transitions is crude, and those within an ion's own shell, which colour many such crystals, are missing.", "The onsets share the error of HSE06's gap. In our tests on 44 magnetic insulators of 3d metals, HSE06 missed the measured gap, mostly an edge of absorption, by 0.7 eV on average, and was usually too wide.", "The remaining notes are on the crystal's structure and ground state.", "In our tests on oxides, the gap in r²SCAN with a U missed measured ones by 0.5 eV on average, and was about as often too wide as too narrow.", "r²SCAN+U can choose the wrong magnetic order, or give one to a crystal that really has none."], "caution": "Some of these results are doubtful; see the notes after them.", "values": {"refractive_index_at_long_wavelengths": 2.22, "electronic_permittivity": 4.93, "refractive_index_at_589_nm": 2.29, "refractive_index_at_589_nm_by_polarisation": {"across c": 2.25, "along c": 2.37}, "birefringence_at_long_wavelengths": 0.121, "birefringence_at_589_nm": 0.128, "abbe_number": 24, "onset_of_direct_absorption_at_1_per_μm_eV": 4.06, "onset_above_band_gap_eV": 0.41, "onset_of_direct_absorption_at_10_per_μm_eV": 4.45, "direct_absorption_at_589_nm_per_μm": 0, "efficiency_of_an_ideal_solar_cell_0.5_μm_thick_by_direct_absorption_percent": 0.1}, "structure": {"cell": {"a": 4.724, "c": 9.301}, "sites": [["Cr", "2a", 0, 0, 0], ["Zr", "2a", 0, 0, 0.3303], ["Nb", "2a", 0, 0, 0.6655], ["O", "4c", 0.1875, 0.1875, 0.8337], ["O", "4c", 0.1989, 0.1989, 0.5098], ["O", "4c", 0.2002, 0.2002, 0.1609]], "relaxed_in": "r²SCAN+U (U = 1 eV on Cr)", "starting_structure": "a calculated one from the Alexandria database"}, "ground_state": {"method": "r²SCAN+U", "program": "dft", "energy_above_hull_meV_per_atom": 40, "magnetic_order": "antiferromagnetic"}, "notes_on_the_results": {"notes": ["Every transition is moved up by 1.31 eV, which makes the least direct gap 3.81 eV, as in HSE06. The band gap in HSE06 is 3.65 eV, and without phonons nothing is absorbed between the two.", "The transition across r²SCAN+U's least direct gap is forbidden or nearly so: its Kane energy 2|p|²/m is under 0.01 eV. The first transition at that point whose mean Kane energy is 1 eV or more lies 1.54 eV higher.", "Some polarisation reaches 1 per μm at 4.01 eV, and at 4.15 eV all of them do, a spread of 0.15 eV. By axis, it is first reached at 4.12 eV across c and 4.02 eV along c.", "Up to 11 eV, the mean ε₂, smoothed, has a peak of 7.3 at 6.1 eV.", "The order of its spins splits polarisations that the given structure makes alike, so the spread of the onsets is unsure, and the birefringence may owe something to that order."]}, "run_times": {"this_property": ["HSE06 single point with band energies (36 atoms, 45 k-points, bands at 9 k-points, spin-polarised): 3.7 min on 32 vCPUs (AMD EPYC).", "r²SCAN+U single point with independent-particle optics, 2 runs (36 atoms, 96 k-points, spin-polarised): 87 s (1 k-point for the optics, 109 empty bands) and 48 min (155 empty bands) on 16 vCPUs (AMD EPYC).", "Together these used 15 vCPU-hours."]}}